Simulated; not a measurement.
{"formula": "Ta6V7", "space_group": "R-3m", "property": "electric field gradients and quadrupole couplings", "method": {"name": "r²SCAN", "program": "dft", "known_error": "In our tests on 74 crystals, 83 quadrupole couplings of various elements lay typically 10% from the measured ones, and within 25% four times in five, though small ones can be far off."}, "notes": ["The gradients are for atoms at rest. Vzz is the tensor's principal value of largest size. A coupling is the size of eQVzz/h, for the isotope's tabulated quadrupole moment Q (Stone, IAEA, INDC(NDS)-0833, 2021). A site's number counts its element's sites in the structure's order.", "Spin–orbit coupling is left out, which can move the gradients at and beside Ta. In our tests it moved some heavy elements' by next to nothing, and Bi's in Bi₂Se₃ by over half."], "caution": "Some of these results are doubtful; see the notes after them.", "values": {"sites": {"Ta1": {"Vzz_1e21_V_per_m2": -8.79, "asymmetry": 0.0, "isotope": "181Ta", "quadrupole_coupling_size_MHz": 674, "highest_NQR_line_MHz": 144}, "Ta2": {"Vzz_1e21_V_per_m2": 3.96, "asymmetry": 0.0, "isotope": "181Ta", "quadrupole_coupling_size_MHz": 304, "highest_NQR_line_MHz": 65.0}, "Ta3": {"Vzz_1e21_V_per_m2": 38.4, "asymmetry": 0.0, "isotope": "181Ta", "quadrupole_coupling_size_MHz": 2945, "highest_NQR_line_MHz": 631}, "V1": {"Vzz_1e21_V_per_m2": 3.74, "asymmetry": 0.0, "Vzz_axis": "along c", "isotope": "51V", "quadrupole_coupling_size_MHz": 4.71, "highest_NQR_line_MHz": 1.01}, "V2": {"Vzz_1e21_V_per_m2": 3.1, "asymmetry": 0.04, "Vzz_axis": "at 32° to its shortest bond (to V)", "isotope": "51V", "quadrupole_coupling_size_MHz": 3.9, "highest_NQR_line_MHz": 0.836}}}, "structure": {"cell": {"a": 5.014, "c": 27.91}, "sites": [["Ta", "6c", 0, 0, 0.1672], ["Ta", "6c", 0, 0, 0.3513], ["Ta", "6c", 0, 0, 0.4543], ["V", "3a", 0, 0, 0], ["V", "18h", 0.1657, 0.8343, 0.7408]], "relaxed_in": "r²SCAN", "starting_structure": "a calculated one from the Open Quantum Materials Database"}, "ground_state": {"method": "r²SCAN", "program": "dft", "energy_above_hull_meV_per_atom": 20, "magnetic_order": "none"}, "notes_on_the_results": {"notes": ["By Löwdin's projections, V1's d orbitals hold 3.99 electrons, and dxy + dx²−y² − (dxz + dyz)/2 − dz² is −0.19, with z along the axis of Vzz; V2's d orbitals hold 4.01 electrons, and dxy + dx²−y² − (dxz + dyz)/2 − dz² is −0.16, with z along the axis of Vzz. These counts move charge from anions to cations, so they compare only between sites with like neighbours, and to about 0.03 electron. A positive imbalance makes Vzz more positive, but uneven p orbitals, which aren't counted, often outweigh it.", "At Ta1, Ta2 and Ta3, a coarser mesh of k-points may change the gradient by up to a quarter, or by 0.04 × 10²¹ V/m² where it is small."]}, "run_times": {"this_property": ["r²SCAN single point with electric field gradients (13 atoms, 1,323 k-points): 12 s on 16 vCPUs (AMD EPYC).", "r²SCAN single point with electric field gradients (13 atoms, 500 k-points): 28 s on 4 vCPUs (AMD EPYC).", "r²SCAN single point (13 atoms, 500 k-points): 39 s on 4 vCPUs (AMD EPYC).", "Together these used 7.7 vCPU-minutes."]}}